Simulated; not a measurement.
{"formula": "Ag12Sb4S13", "space_group": "I-43m", "property": "electric field gradients and quadrupole couplings", "method": {"name": "r²SCAN", "program": "dft", "known_error": "In our tests on 74 crystals, 83 quadrupole couplings of various elements lay typically 10% from the measured ones, and within 25% four times in five, though small ones can be far off."}, "notes": ["The gradients are for atoms at rest. Vzz is the tensor's principal value of largest size. A coupling is the size of eQVzz/h, for the isotope's tabulated quadrupole moment Q (Stone, IAEA, INDC(NDS)-0833, 2021). A site's number counts its element's sites in the structure's order.", "Spin–orbit coupling is left out, which can move the gradients at and beside Sb. In our tests it moved some heavy elements' by next to nothing, and Bi's in Bi₂Se₃ by over half."], "values": {"sites": {"Ag1": {"Vzz_1e21_V_per_m2": 2.02, "asymmetry": 0.0}, "Ag2": {"Vzz_1e21_V_per_m2": 15.6, "asymmetry": 0.02}, "Sb": {"Vzz_1e21_V_per_m2": -24.9, "asymmetry": 0.0, "Vzz_axis": "along ⟨111⟩", "isotope": "121Sb", "quadrupole_coupling_size_MHz": 327, "highest_NQR_line_MHz": 98.2}, "S1": {"Vzz_1e21_V_per_m2": 0.0}, "S2": {"Vzz_1e21_V_per_m2": 9.61, "asymmetry": 0.06, "isotope": "33S", "quadrupole_coupling_size_MHz": 16.1, "highest_NQR_line_MHz": 8.06}}}, "structure": {"cell": {"a": 11.173}, "sites": [["Ag", "12d", 0.25, 0.5, 0], ["Ag", "12e", 0.221, 0, 0], ["Sb", "8c", 0.2369, 0.2369, 0.2369], ["S", "2a", 0, 0, 0], ["S", "24g", 0.1235, 0.1235, 0.6429]], "relaxed_in": "r²SCAN", "starting_structure": "a calculated one from the Open Quantum Materials Database"}, "ground_state": {"method": "r²SCAN", "program": "dft", "energy_above_hull_meV_per_atom": 36, "magnetic_order": "none"}, "notes_on_the_results": {"notes": ["Among the atoms of Sb, Vzz lies along 4 different directions.", "By Löwdin's projections, Sb's p orbital along the axis of Vzz holds 1.07 electrons, and the two across it 0.74 each on average. These counts move charge from anions to cations, so they compare only between sites with like neighbours, and to about 0.03 electron. In our tests such counts followed large changes of a gradient, but not always those of about 10%.", "At Ag1, Ag2 and S2, a coarser mesh of k-points may change the gradient by up to a quarter, or by 0.04 × 10²¹ V/m² where it is small.", "The remaining notes are on the crystal's structure and ground state.", "The ground state's Fermi level lies about 0.3 eV below a gap of about 1.7 eV, with 2 holes between them for every 29 atoms."]}, "run_times": {"this_property": ["r²SCAN single point with electric field gradients, 2 runs (29 atoms): 11 s (5×5×5 k-mesh) and 14 s (6×6×6 k-mesh) on 16 vCPUs (AMD EPYC).", "r²SCAN single point (29 atoms, 5×5×5 k-mesh): 60 s on 16 vCPUs (Intel Xeon).", "Together these used 23 vCPU-minutes."]}}